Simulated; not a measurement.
{"formula": "AgSbF6", "space_group": "Fm-3m", "property": "refractive index and optical absorption", "method": {"name": "r²SCAN by independent particles, moved to HSE06's gap, without excitons, local fields, phonons or spin–orbit coupling", "program": "dft", "known_error": "In our tests on 54 crystals with direct gaps over 1.2 eV, it missed the refractive index measured below the gap by 3% on average, while Abbe numbers were about a quarter too high, and absorption near the edge was often only half the measured."}, "notes": ["If p, d or f levels of Sb form a band edge, spin–orbit coupling mixes them, which can brighten a weak or forbidden transition, though not one that parity forbids.", "The onsets share the error of HSE06's gap. In our tests on 80 compounds of Cu or Ag, HSE06 missed the measured gap by 0.35 eV on average, and was usually too narrow.", "The remaining notes are on the crystal's structure and ground state.", "r²SCAN puts Cu's and Ag's filled d levels too high, so such a compound's gap is typically 1 to 2 eV too narrow, and can close."], "caution": "Some of these results are doubtful; see the notes after them.", "values": {"refractive_index_at_long_wavelengths": 1.42, "electronic_permittivity": 2.03, "refractive_index_at_589_nm": 1.44, "abbe_number": 28, "onset_of_direct_absorption_at_1_per_μm_eV": 3.85, "onset_above_band_gap_eV": 0.29, "onset_of_direct_absorption_at_10_per_μm_eV": 4.93, "direct_absorption_at_589_nm_per_μm": 0, "efficiency_of_an_ideal_solar_cell_0.5_μm_thick_by_direct_absorption_percent": 0.3}, "structure": {"cell": {"a": 8.64}, "sites": [["Ag", "4a", 0, 0, 0], ["Sb", "4b", 0.5, 0.5, 0.5], ["F", "24e", 0.2802, 0, 0]], "relaxed_in": "r²SCAN", "starting_structure": "a calculated one from the Open Quantum Materials Database"}, "ground_state": {"method": "r²SCAN", "program": "dft", "energy_above_hull_meV_per_atom": 19, "magnetic_order": "none"}, "notes_on_the_results": {"notes": ["Every transition is moved up by 1.36 eV, which makes the least direct gap 3.56 eV, as in HSE06. That is also its band gap.", "The transition across r²SCAN's least direct gap, at Γ, is forbidden or nearly so: its Kane energy 2|p|²/m is under 0.01 eV. No transition at that point up to 3.0 eV higher has a mean Kane energy of 1 eV.", "Up to 11 eV, the mean ε₂, smoothed by 0.1 eV, has peaks of 1.5 at 5.4 eV and 0.70 at 9.2 eV.", "Spin–orbit coupling, which is left out, narrows the least direct gap by 0.08 eV, and may move the onsets by as much.", "The remaining notes are on the crystal's structure and ground state.", "The crystal lies 19 meV per atom above another structure of this formula, a measured one (COD 1509330) in space group Ia-3."]}, "run_times": {"this_property": ["HSE06 single point (8 atoms, 4×4×4 k-mesh): 10 s on 16 vCPUs (AMD EPYC).", "r²SCAN single point with independent-particle optics (8 atoms, 5×5×5 k-mesh, 70 bands, k·p interpolation between the k-points): 17 s on 4 vCPUs (AMD EPYC).", "r²SCAN single point with independent-particle optics (8 atoms, 5×5×5 k-mesh, 1 k-point for the optics, 14 empty bands): 7 s on 4 vCPUs (AMD EPYC).", "Together these used 4.3 vCPU-minutes."]}}